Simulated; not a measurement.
{"formula": "ZrVO4", "space_group": "P2/c", "property": "altermagnetism and spin splitting", "method": {"name": "r²SCAN+U (U = 1 eV on V)", "program": "dft", "known_error": "Its classing of a given order agreed with a second analysis for all 137 antiferromagnets in our tests, so it is as sure as the calculated order and structure."}, "notes": ["The remaining notes are on the crystal's structure and ground state.", "r²SCAN+U can choose the wrong magnetic order, or give one to a crystal that really has none.", "A U can give moments to a compound with one d electron that really has none, as it does the metal SrVO₃, and VO₂, whose ions really pair."], "structure": {"cell": {"a": 4.865, "b": 5.152, "c": 5.022, "beta": 97}, "sites": [["Zr", "2e", 0, 0.2387, 0.25], ["V", "2f", 0.5, 0.6964, 0.25], ["O", "4g", 0.2376, 0.0811, 0.5959], ["O", "4g", 0.2547, 0.4345, 0.9836]], "relaxed_in": "r²SCAN+U (U = 1 eV on V)", "starting_structure": "a calculated one from the Alexandria database"}, "values": {"is_altermagnet": false, "largest_spin_moment_within_a_sphere_μB": 0.77}, "ground_state": {"method": "r²SCAN+U", "program": "dft", "energy_above_hull_meV_per_atom": 2, "magnetic_order": "antiferromagnetic"}, "notes_on_the_results": {"notes": ["In the calculated order, spins are opposed in all of the V–V pairs at 3.22 Å and in all at 4.01 Å. The real crystal's pattern can be another.", "It isn't an altermagnet, since a translation takes one spin's atoms to the other's, which makes the two spins' bands the same at every k-point. None of the orders that were searched is one."]}}